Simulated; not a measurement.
{"formula": "Cu3(SeO3)2Cl2", "space_group": "C2/m", "property": "magnetic ground state among collinear orders", "method": {"name": "r²SCAN+rVV10", "program": "dft", "known_error": "On insulators without a U in our tests, it told rightly whether a magnet has a net moment or is an antiferromagnet in 124 of 135, missed measured ordered moments by 0.4 μB on average, and gave an order to 9 of 22 that really have none. Its competing phases and elements may have used one too. Put on one zero, their energies agreed within 0.13 meV per atom in nine of ten, but about one magnetic run in fifty ended in another state."}, "notes": ["The moments are spins alone, and a site's is that within a sphere whose radius is about 0.4 of its atom's shortest bond.", "A label such as Cu1 counts that element's sites, in the structure's order.", "r²SCAN binds monovalent Cu in oxides too weakly against divalent Cu and the metal, by about 0.1 eV for each Cu atom in our test against measurement. So it makes Cu₂O unstable against CuO and Cu, though the real one is stable. r²SCAN binds monovalent Cu in halides too weakly against divalent Cu and the metal, by 0.3 to 0.5 eV for each Cu atom in our tests against measurement. So it makes the real CuCl, CuBr and CuI unstable, and halides with less Cu too stable.", "Without a U, the gap in r²SCAN+rVV10 of a compound with moments on an open d shell can be several times too narrow."], "caution": "Some of these results are doubtful; see the notes after them.", "values": {"magnetic_order": "antiferromagnetic", "kind_of_order_is_decided_in_this_method": true, "net_moment_μB_per_formula_unit": 0.0, "site_moments_μB": {"Cu1": [0.58, -0.58], "Cu2": [0.63, -0.63], "Cl": [0.06, -0.06], "O1": [0.04, -0.04]}, "list_of_orders": [{"order": "the ground state's order (spins opposed in none of the Cu2–Cu2 pairs at 3.34 Å, none of the Cu1–Cu2 pairs at 3.48 Å, all at 3.50 Å and none of the Cu2–Cu2 pairs at 4.74 Å)", "energy_meV_per_magnetic_atom": -94}, {"order": "spins opposed in none of the Cu2–Cu2 pairs at 3.34 Å, none of the Cu1–Cu2 pairs at 3.48 Å, all at 3.50 Å and all of the Cu2–Cu2 pairs at 4.74 Å", "energy_meV_per_magnetic_atom": -93}, {"order": "spins opposed in none of the Cu2–Cu2 pairs at 3.34 Å, all of the Cu1–Cu2 pairs at 3.48 Å, all at 3.50 Å and all of the Cu2–Cu2 pairs at 4.74 Å", "energy_meV_per_magnetic_atom": -93}, {"order": "spins opposed in all of the Cu2–Cu2 pairs at 3.34 Å, half of the Cu1–Cu2 pairs at 3.48 Å, half at 3.50 Å and all of the Cu2–Cu2 pairs at 4.74 Å", "energy_meV_per_magnetic_atom": -53}, {"order": "parallel spins", "energy_meV_per_magnetic_atom": 0}]}, "structure": {"cell": {"a": 8.96, "b": 6.164, "c": 7.545, "beta": 110.69}, "sites": [["Cu", "2a", 0, 0, 0], ["Cu", "4i", 0.4154, 0, 0.1645], ["Se", "4i", 0.1601, 0, 0.7353], ["Cl", "4i", 0.2904, 0, 0.3722], ["O", "4i", 0.3539, 0, 0.8675], ["O", "8j", 0.0821, 0.1913, 0.8524]], "relaxed_in": "r²SCAN+rVV10", "starting_structure": "a measured one from the Crystallography Open Database"}, "ground_state": {"method": "r²SCAN+rVV10", "program": "dft", "energy_above_hull_meV_per_atom": 1}, "notes_on_the_results": {"notes": ["By their coarse meshes of k-points, the list's energies can be several meV off.", "Spins are parallel out to 3.48 Å, and opposed in all of the Cu1–Cu2 pairs at 3.50 Å and in all of the Cu2–Cu2 pairs at 4.39 Å. The spins form alternating (010) layers, 3.1 Å apart.", "This is the lowest state found from 22 collinear starts. The list's distances and energies, per Cu, are from rougher runs with fewer k-points, on one structure close to the final one. With the two compared states relaxed and with the full k-points, this state lies 87 meV per Cu below parallel spins. The list leaves out further states, from −92 up."]}}